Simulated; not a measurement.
{"formula": "AuSb2S2", "space_group": "P2_1/m", "property": "orbital make-up of the electronic states", "method": {"name": "r²SCAN+rVV10, with Löwdin's projections of the states", "program": "our DFT code", "known_error": "In our tests on 61 crystals, our DFT code and VASP agreed within 0.05 eV on a centre and 1 point on a share nine times in ten, but another choice of orbitals often changes a share by 10 to 60% of itself, and typically moves a centre by 0.1 eV, or by 0.3 for an early metal's d and 0.7 for a metal's p."}, "notes": ["Our DFT code projects the states on free atoms' orbitals, made orthogonal by Löwdin's method, and our own script averages over energy, so counts and shares are approximate.", "A shell's centre is the mean energy of the middle 80% of its filled states, over all its element's atoms, and its marks are the means around their 10% and 90% points. Its count includes its share of the bonds, so a formally empty shell has one too.", "Energies are from the Fermi level, and states are counted down to −12 eV, or −17 for Sb 5s, Sb 5p and S 3p. A shell may have gaps between its marks, so its centre is a mean and needn't be a level. Weight in a distant band can pull a mark far out, and the centre too.", "Densities of states are of both spins, and are converged to about 5%, except beside narrow peaks and in dips. Those at the Fermi level are averaged over about 0.1 eV, so beside a steep edge they take in its tail.", "The rest of the states lies in shells that aren't named, such as most elements' outer s, or in no orbital, as between the atoms. Most metals' empty p shells aren't projected on, so their neighbours' counts and shares take in part of that weight.", "These states are calculated without spin–orbit coupling, which would split Au 5d and Sb 5p."], "values": {"filled_shells": {"Au 5d": {"electrons_per_atom": 9.7, "centre_eV": -4.33, "lower_mark_eV": -6.1, "upper_mark_eV": -3.1}, "Sb 5s": {"electrons_per_atom": 1.8, "centre_eV": -8.95, "lower_mark_eV": -13.0, "upper_mark_eV": -2.4}, "Sb 5p": {"electrons_per_atom": 2.7, "centre_eV": null, "lower_mark_eV": null, "upper_mark_eV": -1.0}, "S 3p": {"electrons_per_atom": 4.6, "centre_eV": -3.46, "lower_mark_eV": -6.9, "upper_mark_eV": -1.5}}, "states_at_the_fermi_level_per_eV_per_atom": 0.18, "mean_states_per_eV_per_atom_in_ranges_from_the_fermi_level": {"−1.5 to 0 eV": 0.28, "−0.3 to 0 eV": 0.16, "0 to 0.3 eV": 0.18, "0 to 1.5 eV": 0.24}, "shares_at_the_fermi_level_percent": {"Sb 5p": 62, "S 3p": 17, "Au 5d": 7, "Sb 5s": 3, "the rest": 10}, "states_at_the_fermi_level_per_eV_per_atom_of_its_element": {"Au 5d": 0.066, "Sb 5s": 0.014, "Sb 5p": 0.28, "S 3p": 0.077}}, "structure": {"cell": {"a": 5.853, "b": 3.929, "c": 11.334, "beta": 88.09}, "sites": [["Au", "2e", 0.0506, 0.25, 0.0742], ["Sb", "2e", 0.6516, 0.25, 0.3732], ["Sb", "2e", 0.892, 0.25, 0.7755], ["S", "2e", 0.2615, 0.25, 0.4603], ["S", "2e", 0.472, 0.25, 0.7822]], "relaxed_in": "r²SCAN+rVV10", "starting_structure": "a calculated one from the Alexandria database"}, "ground_state": {"method": "r²SCAN+rVV10", "program": "our DFT code", "energy_above_hull_meV_per_atom": 112, "magnetic_order": "none"}, "notes_on_the_results": {"notes": ["Part of Sb 5p lies far down, among the s bands, which pull its lower mark down to −10.2 eV, and can pull its centre too, which comes out at −4.13 eV, so neither is given as a value.", "Within 1.5 eV of the Fermi level the density of states, per eV and atom and averaged over about 0.1 eV, is highest (0.71) at the lower end of that range. Within 1.5 eV of the Fermi level it is lowest (0.16) at −0.20 eV."]}, "run_times": {"this_property": ["Our DFT code, r²SCAN+rVV10 single point with density of states (10 atoms, 216 k-points, 1,122-point k-mesh for the density of states): 38 s on 16 vCPUs (AMD EPYC)."]}}